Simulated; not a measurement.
{"material": "amorphous Ga₀.₈Al₀.₂O₁.₀₉N₀.₂₇ on 4H-SiC", "family": "amorphous insulators on GaN and silicon carbide", "design": {"channel": "4H-SiC", "host": "Ga", "guest": "Al", "share": 0.2, "nitrogen": 0.2}, "what": "band alignment of amorphous Ga₀.₈Al₀.₂O₁.₀₉N₀.₂₇ on 4H-SiC(0001)", "method": "The line-up is the mean of 10 stacks in r²SCAN, and the insulator's edges are the median of 6 vibrating cells in dielectric-dependent PBE0. All were quenched with the learned potential PET-MAD. The channel's edges are HSE06's, with spin–orbit coupling. The code is our DFT code, but for the channel's lattice and spin–orbit shift and the permittivity, which are VASP's. The interfaces are abrupt, with no interlayer. A stack has a gap if r²SCAN gives it over 0.3 eV at its one k-point. The others are averaged in, and the barriers are unsound if they are the majority. The optical permittivity is from r²SCAN in VASP.", "check_against_measurements": {"summary": "Barriers for holes were compared with 18 photoemission values from three groups, mostly of simple oxides on GaN. A change of insulator within one group's values was 0.63 eV off, against 1.03 eV for predicting no change, but among the metal oxides alone it was hardly better than predicting no change. Barriers for electrons failed the same check (1.6 eV off, no better than no change), and oxynitrides, the interface's own dipole and the other properties are unchecked.", "properties": {"barrier for holes": {"bar": "missed, with an error in a change of 0.63 eV, where 0.5 was allowed and predicting no change gives 1.03", "least_change_taken_as_resolved": "0.65 eV"}}, "failed": {"barrier for electrons": "an error in a change of 1.63 eV, against a bar of 0.50 and 1.60 for predicting no change"}}, "known_limit": "Against 12 measured cases on GaN and SiC, ten of this method's conduction edges were within about 0.8 eV, as often high as low. MgO's was about 3 eV too low, and that of an oxide of Al and Ti 1.5 eV too high. So a change in the barrier for electrons between insulators was no better than predicting none.", "caveats": ["By our own rule, a cell is partly crystallised if its cations' strongest Bragg peak is over half a perfect crystal's. Glassy ones have 0.15 to 0.4 of it, and some lie between.", "The hybrid's gaps of these glasses can miss those of real films by about 2 eV either way. Silica's is 9.9 eV against a measured 8.9 (Afanas'ev and Stesmans, 2000), and MgO's barriers on GaN are 2.3 eV for holes and 0.1 for electrons, against a measured 1.2 and 2.8 (Supardan and colleagues, 2019)."], "percent_of_stacks_with_a_gap": 100.0, "channel_gap_ev": 3.137, "values": {"electron_barrier_ev": -0.943, "hole_barrier_ev": 2.001, "insulator_gap_ev": 4.195, "density_g_cm3": 4.627, "optical_permittivity": 3.642}, "standard_errors_of_sampling": {"electron_barrier_ev": 0.111, "hole_barrier_ev": 0.142, "insulator_gap_ev": 0.108, "density_g_cm3": 0.053, "optical_permittivity": 0.041}, "partly_crystallised_but_counted_with_the_rest": {"stacks": "0 of 10", "cells_of_the_glass": "0 of 6"}, "definitions": "The barrier for holes is the channel's valence edge less the insulator's, and that for electrons is the insulator's conduction edge less the channel's. By our own rule, the glass's valence edge passes over one filled level for every 20 anions, which in oxides usually puts it 0.2 to 0.7 eV under the highest, and with nitrogen can put it further. Its conduction edge passes over up to as many empty levels that are spread over fewer than ten atoms.", "run_times": ["r²SCAN and HSE06 on the channel's crystal in our DFT code (8 atoms): 8 s on 16 vCPUs (Intel Xeon).", "melt, quench and vibrations of the glass with PET-MAD, 6 runs (130 atoms): 993 to 3,132 s each on 4 vCPUs (AMD EPYC, Intel Xeon).", "r²SCAN relaxation of the glass in our DFT code, 6 runs (130 atoms): 230 to 452 s each on 16 vCPUs (Intel Xeon).", "levels of the glass in our DFT code, once with HSE06 and twice with dielectric-dependent PBE0, 6 runs (130 atoms): 553 to 973 s each on 16 vCPUs (AMD EPYC, Intel Xeon).", "melt and quench of the insulator on the channel with PET-MAD, 10 runs (297 atoms): 1,329 to 4,866 s each on 16 vCPUs (AMD EPYC).", "r²SCAN relaxation of the stack in our DFT code, 10 runs (393 atoms): 196 to 638 s each on 16 vCPUs (Intel Xeon)."]}